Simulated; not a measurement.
{"formula": "BaCu6Ge2S8", "space_group": "Pbcm", "property": "orbital make-up of the electronic states", "method": {"name": "r²SCAN, with Löwdin's projections of the states", "program": "our DFT code", "known_error": "In our tests on 61 crystals, our DFT code and VASP agreed within 0.05 eV on a centre and 1 point on a share nine times in ten, but another choice of orbitals often changes a share by 10 to 60% of itself, and typically moves a centre by 0.1 eV, or by 0.3 for an early metal's d and 0.7 for a metal's p."}, "notes": ["Our DFT code projects the states on free atoms' orbitals, made orthogonal by Löwdin's method, and our own script averages over energy, so counts and shares are approximate.", "A shell's centre is the mean energy of the middle 80% of its filled states, over all its element's atoms, and its marks are the means around their 10% and 90% points. Its count includes its share of the bonds, so a formally empty shell has one too.", "Energies are from the valence-band top, and states are counted down to −12 eV, or −17 for Ba 5p, Ge 4s, Ge 4p and S 3p. A shell may have gaps between its marks, so its centre is a mean and needn't be a level. Weight in a distant band can pull a mark far out, and the centre too.", "The shares of the highest filled and the lowest empty state are means over any states that are degenerate with them. Those within 0.3 eV can differ, since a flatter band nearby can outweigh that state.", "The rest of the states lies in shells that aren't named, such as most elements' outer s, or in no orbital, as between the atoms. At the lowest empty state it is so large that the named shells are a poor description. Most metals' empty p shells aren't projected on, so their neighbours' counts and shares take in part of that weight.", "The empty d shell of Ba is projected on for the shares, and not for the counts.", "The d shell of Ba is wide enough to take in part of the neighbours' states, so its weight in the filled states can be too high.", "These states are calculated without spin–orbit coupling, which would split Ba 5p.", "The remaining notes are on the crystal's structure and ground state.", "r²SCAN puts Cu's and Ag's filled d levels too high, so such a compound's gap is typically 0.6 to 1.1 eV too narrow, and can close."], "values": {"filled_shells": {"Ba 5p": {"electrons_per_atom": 6.0, "centre_eV": -13.21, "lower_mark_eV": -14.2, "upper_mark_eV": -12.5}, "Cu 3d": {"electrons_per_atom": 9.8, "centre_eV": -1.94, "lower_mark_eV": -3.8, "upper_mark_eV": -0.8}, "Ge 4s": {"electrons_per_atom": 1.2, "centre_eV": -10.86, "lower_mark_eV": -15.4, "upper_mark_eV": -5.5}, "Ge 4p": {"electrons_per_atom": 2.2, "centre_eV": null, "lower_mark_eV": null, "upper_mark_eV": -2.3}, "S 3p": {"electrons_per_atom": 4.8, "centre_eV": -4.12, "lower_mark_eV": -6.6, "upper_mark_eV": -0.9}}, "shares_within_0.3_eV_of_the_valence_band_top_percent": {"Cu 3d": 52, "S 3p": 43, "Ge 4p": 1, "the rest": 4}, "shares_within_0.3_eV_of_the_conduction_band_bottom_percent": {"S 3p": 32, "Ge 4s": 20, "Cu 3d": 6, "Ge 4p": 3, "Ba 5d": 3, "the rest": 37}, "shares_of_the_highest_filled_state_percent": {"Cu 3d": 51, "S 3p": 44, "Ba 5d": 1, "the rest": 4}, "shares_of_the_lowest_empty_state_percent": {"S 3p": 21, "Ge 4s": 17, "Cu 3d": 4, "Ba 5d": 2, "Ge 4p": 2, "the rest": 56}}, "structure": {"cell": {"a": 6.109, "b": 11.979, "c": 17.485}, "sites": [["Ba", "4d", 0.0693, 0.2281, 0.25], ["Cu", "8e", 0.0517, 0.0042, 0.6285], ["Cu", "8e", 0.4424, 0.5926, 0.5469], ["Cu", "8e", 0.4924, 0.2059, 0.1247], ["Ge", "4c", 0.0082, 0.25, 0], ["Ge", "4d", 0.4566, 0.9573, 0.25], ["S", "4d", 0.1903, 0.4962, 0.25], ["S", "4d", 0.4219, 0.7716, 0.25], ["S", "8e", 0.2251, 0.63, 0.0556], ["S", "8e", 0.2285, 0.1656, 0.584], ["S", "8e", 0.3128, 0.0269, 0.1404]], "relaxed_in": "r²SCAN", "starting_structure": "a calculated one from the Materials Project"}, "ground_state": {"method": "r²SCAN", "program": "our DFT code", "energy_above_hull_meV_per_atom": 24, "magnetic_order": "none"}, "notes_on_the_results": {"notes": ["Part of Ge 4p lies far down, among the s bands, which pull its lower mark down to −14.1 eV, and can pull its centre too, which comes out at −7.34 eV, so neither is given as a value.", "The highest energy at which Ba 5p holds most of the states is −12.48 eV, and the next band begins 3.25 eV above that."]}, "run_times": {"this_property": ["Our DFT code, r²SCAN single point with density of states, 2 runs (68 atoms, 36 k-points, 180-point k-mesh for the density of states): 9.8 to 11 min each on 16 vCPUs (AMD EPYC).", "Of these, the runs added for the analysis of the shells (methods run: r²SCAN) used 2.9 vCPU-hours.", "Of these, the runs added for the analysis of the band edges (methods run: r²SCAN) used 2.6 vCPU-hours.", "A calculation may also rest on runs that weren't added for it."]}}